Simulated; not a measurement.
{"guest": "Ge", "face": "NiSi₂(111)", "about": "Ge in place of Si, from the face inwards. That bears on whether it gathers at the face of a growing film of NiSi2, or is buried in it. The face was cut from the crystal with a = 5.44 Å, with Si outermost.", "method": "Plane-wave PAW DFT in VASP 6.6.1, with its usual datasets at 450 eV. rev-vdW-DF2 made the structures, from the proposals of the learned potential PET-MAD. RPBE, BEEF-vdW and r²SCAN+rVV10 are single points on those, with all lengths scaled to each one's own lattice. The face is an ideal one, in a small cell with no other defect, and energies are electronic unless they say otherwise. The slab is Ni16Si32, 10.9 Å thick with its lowest 16 atoms held, in a cell of 0.51 nm² by 24.5 Å. Its k-mesh is 3×3 for structures and 5×5 for energies, which are extrapolated from a Gaussian smearing of 0.2 eV, and have a dipole correction. The slab's runs have no spin, and each state was tested for a magnet from one start in rev-vdW-DF2. Against rev-vdW-DF2's, lengths are +0.8% in RPBE, +0.3% in BEEF-vdW, -1.0% in r²SCAN+rVV10. The guest is counted from solid Ge, and the atom that it replaces from solid Si, which needn't be in equilibrium with this compound.", "search": "One Si atom was replaced in each of 4 of its planes. At each site, PET-MAD relaxed 32 starts up to 1.5 Å off the site, and DFT the lowest one or two that stayed within 2.4 Å of it and left the other atoms on theirs. Any structure in which whole planes of the film had slid was set aside, even if lower, since these values are for the unfaulted film. The guest may be lower between the atoms, on top of the face, or where a neighbour has filled the site, none of which is sought here, and nor is any barrier.", "known_errors": ["Our check against measurements, mostly quoted ones, had only lone atoms in pure metals, with no halogen and only two on a lattice site. It added the interstitials' zero-point energies. For the deepest H's energy against the enthalpy of solution in the bulk, in 14 cases (H), rev-vdW-DF2 was off by a mean 0.11 eV (24% of their mean size), and by 21% in the changes between them, which met our mark. The first figure is 42% in RPBE, 52% in BEEF-vdW and 23% in r²SCAN+rVV10. For the face's state against the deepest, beside the enthalpy of segregation, in 15 cases (C, S, Si and H), rev-vdW-DF2 was off by a mean 0.29 eV (23% of their mean size), and by 56% in the changes between them, which missed our mark. The first figure is 25% in RPBE, 25% in BEEF-vdW and 30% in r²SCAN+rVV10. Those on a lattice site were off by 0.70 eV (50%) and 0.75 eV (79%), against measurements that we had marked beforehand as weak.", "In random samples, the differences between a case's states and tops moved by a mean 0.01 eV (1% of their mean size) and at most 0.10 eV, in 174 cases, with two more k-points each way in rev-vdW-DF2. Lone atoms' formation energies then moved by a mean 0.01 eV (1% of their mean size) and at most 0.14 eV, in 171 cases. The Bader charges' grid wasn't tested.", "Our DFT code, a second code with its own datasets, differed on the energies between states and tops by a mean 0.02 eV (1% of their mean size) and at most 0.14 eV, in 122 cases, and in r²SCAN+rVV10 by a mean 0.02 eV (1% of their mean size) and at most 0.15 eV, in 122 cases. It didn't repeat the formation energies.", "On lattice sites, a larger slab moved those differences in rev-vdW-DF2 by a mean 0.11 eV (13% of their mean size) and at most 0.53 eV, in 18 cases, and the formation energies by a mean 0.09 eV (5% of their mean size) and at most 0.59 eV, in 20 cases.", "Between the atoms, a larger slab moved those differences in rev-vdW-DF2 by a mean 0.08 eV (4% of their mean size) and at most 0.37 eV, in 9 cases, and the formation energies by a mean 0.05 eV (4% of their mean size) and at most 0.20 eV, in 9 cases.", "With three times the starts, on the same potential, 1 of 119 states and 1 of 15 tops were new or over 0.05 eV lower."], "sites": [{"site_under_the_outermost_atoms_Å": 0.0, "the_guest_lies": "in the site", "formation_energy_eV": {"rev-vdW-DF2": -0.15, "RPBE": -0.13, "BEEF-vdW": -0.19, "r²SCAN+rVV10": -0.08, "range": "0.11 eV, 80% of their mean size", "signs": "agree"}, "energy_over_that_at_4.6_Å_eV": {"rev-vdW-DF2": -0.58, "RPBE": -0.58, "BEEF-vdW": -0.65, "r²SCAN+rVV10": -0.61, "range": "0.07 eV, 12% of their mean size", "signs": "agree"}, "in_rev-vdW-DF2": {"move_off_the_site_Å": 0.25, "height_over_the_clean_face's_outermost_atoms_Å": 0.25, "nearest_neighbours_Å": {"Ni": [2.45, 2.45, 2.45], "Si": [2.77, 2.77, 2.77]}, "bader_charge_e": 0.23, "largest_move_of_a_film_atom_Å": 0.03, "it_and_its_neighbours_Å": "Ge 0.00 0.00 0.25; Ni 1.94 1.12 -0.73; Ni 0.00 -2.24 -0.73; Ni -1.94 1.12 -0.73; Si 1.91 -1.10 -1.43; Si -1.91 -1.10 -1.43; Si 0.00 2.20 -1.43"}}, {"site_under_the_outermost_atoms_Å": 1.4, "the_guest_lies": "in the site", "formation_energy_eV": {"rev-vdW-DF2": 0.53, "RPBE": 0.58, "BEEF-vdW": 0.57, "r²SCAN+rVV10": 0.63, "range": "0.10 eV, 17% of their mean size", "signs": "agree"}, "energy_over_that_at_4.6_Å_eV": {"rev-vdW-DF2": 0.1, "RPBE": 0.13, "BEEF-vdW": 0.12, "r²SCAN+rVV10": 0.1, "range": "0.03 eV, 27% of their mean size", "signs": "agree"}, "in_rev-vdW-DF2": {"move_off_the_site_Å": 0.02, "height_over_the_clean_face's_outermost_atoms_Å": -1.42, "nearest_neighbours_Å": {"Ni": [2.37, 2.37, 2.37, 2.42], "Si": [2.69, 2.69, 2.69, 2.75, 2.75, 2.76]}, "bader_charge_e": 0.16, "largest_move_of_a_film_atom_Å": 0.06, "it_and_its_neighbours_Å": "Ge 0.00 0.00 -1.42; Ni -1.95 -1.13 -0.68; Ni 0.00 2.25 -0.68; Ni 1.95 -1.13 -0.68; Ni 0.00 0.00 -3.85; Si -1.95 1.12 0.05; Si 1.95 1.12 0.05; Si 0.00 -2.25 0.05; Si 1.93 -1.12 -3.03; Si 0.00 2.23 -3.03; Si -1.94 -1.12 -3.03"}}, {"site_under_the_outermost_atoms_Å": 3.0, "the_guest_lies": "in the site", "formation_energy_eV": {"rev-vdW-DF2": 0.45, "RPBE": 0.46, "BEEF-vdW": 0.47, "r²SCAN+rVV10": 0.54, "range": "0.09 eV, 19% of their mean size", "signs": "agree"}, "energy_over_that_at_4.6_Å_eV": {"rev-vdW-DF2": 0.02, "RPBE": 0.01, "BEEF-vdW": 0.01, "r²SCAN+rVV10": 0.0, "range": "0.02 eV, of values near zero", "signs": "too near zero to tell"}, "in_rev-vdW-DF2": {"move_off_the_site_Å": 0.03, "height_over_the_clean_face's_outermost_atoms_Å": -3.01, "nearest_neighbours_Å": {"Ni": [2.4, 2.4, 2.4, 2.4], "Si": [2.75, 2.75, 2.75, 2.75, 2.75, 2.76]}, "bader_charge_e": 0.22, "largest_move_of_a_film_atom_Å": 0.11, "it_and_its_neighbours_Å": "Ge 0.00 0.00 -3.01; Ni 0.00 0.00 -0.61; Ni 1.96 1.13 -3.81; Ni 0.00 -2.26 -3.81; Ni -1.96 1.13 -3.81; Si -1.93 1.12 -1.40; Si 1.94 -1.12 -4.62; Si 0.00 2.24 -4.62; Si -1.94 -1.12 -4.62; Si 0.00 -2.24 -1.40; Si 1.94 1.12 -1.40"}}, {"site_under_the_outermost_atoms_Å": 4.6, "the_guest_lies": "in the site", "formation_energy_eV": {"rev-vdW-DF2": 0.43, "RPBE": 0.45, "BEEF-vdW": 0.46, "r²SCAN+rVV10": 0.53, "range": "0.10 eV, 21% of their mean size", "signs": "agree"}, "in_rev-vdW-DF2": {"move_off_the_site_Å": 0.02, "height_over_the_clean_face's_outermost_atoms_Å": -4.6, "nearest_neighbours_Å": {"Ni": [2.41, 2.41, 2.41, 2.42], "Si": [2.73, 2.73, 2.73, 2.75, 2.75, 2.75]}, "bader_charge_e": 0.17, "largest_move_of_a_film_atom_Å": 0.06, "it_and_its_neighbours_Å": "Ge 0.00 0.00 -4.60; Ni 0.00 2.26 -3.77; Ni 1.96 -1.13 -3.77; Ni -1.96 -1.13 -3.77; Ni 0.00 0.00 -7.01; Si -1.94 -1.12 -6.17; Si 0.00 2.24 -6.17; Si 1.94 -1.12 -6.17; Si 0.00 -2.24 -3.00; Si 1.94 1.12 -3.00; Si -1.94 1.12 -3.00"}}], "run_times": ["rev-vdW-DF2 single points on a crystal at several volumes in VASP, 3 runs (2 to 3 atoms): 395 to 756 s each on 16 vCPUs (AMD EPYC).", "RPBE single points on a crystal at several volumes in VASP, 3 runs (2 to 3 atoms): 23 to 51 s each on 16 vCPUs (AMD EPYC).", "BEEF-vdW single points on a crystal at several volumes in VASP, 3 runs (2 to 3 atoms): 395 to 430 s each on 16 vCPUs (AMD EPYC).", "r²SCAN+rVV10 single points on a crystal at several volumes in VASP, 3 runs (2 to 3 atoms): 172 to 367 s each on 16 vCPUs (AMD EPYC).", "a search with the learned potential PET-MAD, 5 runs (48 atoms): 31 to 79 s each on 16 vCPUs (AMD EPYC).", "rev-vdW-DF2 relaxation of a slab in VASP, with the learned potential PET-MAD choosing the steps, 6 runs (48 atoms): 324 to 366 s each on 16 vCPUs (AMD EPYC, Intel Xeon).", "rev-vdW-DF2 single point on a slab in VASP, with Bader's charges by critic2, 5 runs (48 atoms): 316 to 436 s each on 16 vCPUs (AMD EPYC, Intel Xeon).", "RPBE, BEEF-vdW and r²SCAN+rVV10 single points on a slab in VASP, 5 runs (48 atoms): 1,343 to 1,850 s each on 16 vCPUs (AMD EPYC, Intel Xeon).", "rev-vdW-DF2 test for spin in VASP, 5 runs (48 atoms): 557 to 1,289 s each on 16 vCPUs (AMD EPYC, Intel Xeon)."]}